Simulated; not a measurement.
{"formula": "Sc4MgC2Te", "space_group": "P-6m2", "property": "magnetic ground state among collinear orders", "method": {"name": "r²SCAN", "program": "dft", "known_error": "On metals with no moment on V to Ni or in an f shell in our tests, it told rightly whether a magnet has a net moment or is an antiferromagnet in 4 of 7, gave moments to 7 of 18 that have no magnetic order, and made weak magnets' moments several times too large. Its competing phases and elements may have used any of our builds. Put on one zero, their energies agreed within 0.13 meV per atom in nine of ten, but about one magnetic run in fifty ended in another state."}, "notes": ["The moments are spins alone, and a site's is that within a sphere whose radius is about 0.4 of its atom's shortest bond.", "A label such as Sc2 counts that element's sites, in the structure's order.", "The values leave out spin–orbit coupling."], "caution": "Some of these results are doubtful; see the notes after them.", "structure": {"cell": {"a": 3.446, "c": 14.78}, "sites": [["Sc", "2g", 0, 0, 0.3515], ["Sc", "2h", "1/3", "2/3", 0.1896], ["Mg", "1a", 0, 0, 0], ["C", "2i", "2/3", "1/3", 0.2715], ["Te", "1d", "1/3", "2/3", 0.5]], "relaxed_in": "r²SCAN", "starting_structure": "a calculated one from the Open Quantum Materials Database"}, "values": {"magnetic_order": "antiferromagnetic", "kind_of_order_is_decided_in_this_method": true, "net_moment_μB_per_formula_unit": 0.0, "site_moments_μB": {"Sc2": [0.12, -0.12]}, "list_of_orders": [{"order": "the ground state's order", "energy_meV_per_magnetic_atom": -16.1}, {"order": "parallel spins", "energy_meV_per_magnetic_atom": 0}, {"order": "no moments", "energy_meV_per_magnetic_atom": 25}]}, "ground_state": {"method": "r²SCAN", "program": "dft", "energy_above_hull_meV_per_atom": 47}, "notes_on_the_results": {"notes": ["By their coarse meshes of k-points, the list's energies can be several meV off.", "Spins are parallel out to 3.45 Å, and opposed in all of the Sc2–Sc2 pairs at 5.60 Å and in none at 5.97 Å. The spins form alternating (001) layers, 5.6 to 9.2 Å apart. Only some starts reach its moments, and DFT often gives such a metal moments that the real one lacks, so this one's may not be real.", "This is the lowest state found from six collinear starts. The list's distances and energies, per magnetic atom, are from rougher runs with fewer k-points, on the structure relaxed from parallel spins. With the two compared states relaxed and with the full k-points, this state lies 23 meV per magnetic atom below parallel spins. Most of the moment lies outside the spheres of the atoms that count as magnetic, so these energies aren't couplings between those atoms' spins. The atoms that count as magnetic here are half of the Sc."]}}